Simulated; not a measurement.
{"formula": "Cs2Ag2PbF6", "space_group": "C2/m", "property": "relaxed structure and formation energy", "method": {"name": "r²SCAN", "program": "dft", "known_error": "On oxides and halides in our tests, it missed measured formation enthalpies by 0.07 eV per atom and volumes by 1% on average. Its competing phases and elements may have used any of our builds. Put on one zero, their energies agreed within 0.13 meV per atom in nine of ten, but about one magnetic run in fifty ended in another state."}, "notes": ["The values with spin–orbit coupling rest on a further run, with no atom moved. All the others leave it out. In our tests on four compounds of Pb, formation energies lay 0.12 eV per atom below measured enthalpies on average without the coupling, and 0.03 below with it.", "The hull is built from a list of measured and predicted phases of these elements, in the same method. Most of those were relaxed by a learned potential and then loosely by DFT, which in a few left the potential's cell as it was.", "In our tests the cohesive energies of 22 transition metals missed by 0.4 eV per atom on average, and a compound carries its elements' errors in proportion.", "Without spin–orbit coupling, which lowers free atoms of Tl, Pb, Bi and Po, the cohesive energy is too high.", "A label such as F1 counts that element's sites, in the structure's order.", "The formation energy is relative to bcc Cs, fcc Ag, fcc Pb and F₂ molecules.", "Our list of phases has no other structure of this formula, so none was compared.", "r²SCAN puts Cu's and Ag's filled d levels too high, so such a compound's gap is typically 1 to 2 eV too narrow, and can close.", "With spin–orbit coupling a gap in r²SCAN is usually too narrow, so it needn't be nearer the real one than the gap without."], "structure": {"cell": {"a": 12.384, "b": 6.399, "c": 6.635, "beta": 117.23}, "sites": [["Cs", "4i", 0.2317, 0, 0.6801], ["Ag", "4i", 0.4162, 0, 0.2736], ["Pb", "2a", 0, 0, 0], ["F", "4i", 0.2195, 0, 0.1306], ["F", "8j", 0.0544, 0.2559, 0.3033]], "relaxed_in": "r²SCAN", "before_relaxation": {"source": "a calculated one from the Alexandria database", "space_group": "C2/m", "cell": {"a": 12.342, "b": 6.7, "c": 7.16, "beta": 119.94}, "sites": [["Cs", "4i", 0.2252, 0, 0.679], ["Ag", "4i", 0.4289, 0, 0.2686], ["Pb", "2a", 0, 0, 0], ["F", "4i", 0.2229, 0, 0.1088], ["F", "8j", 0.0587, 0.247, 0.2913]]}}, "values": {"formation_energy_eV_per_atom": -2.126, "energy_above_hull_meV_per_atom": 69, "cohesive_energy_eV_per_atom": 3.51, "band_gap_eV": 3.19, "gap_is_direct": false, "least_direct_gap_eV": 3.34, "density_g_per_cm3": 5.7, "volume_Å3_per_atom": 21.25, "magnetic_order": "none", "formation_energy_with_spin_orbit_eV_per_atom": -2.092, "band_gap_with_spin_orbit_eV": 3.08, "least_direct_gap_with_spin_orbit_eV": 3.23, "dimensions_of_bonding": 3, "is_polar": false, "nearest_neighbours_Å": {"Ag–F": 2.17, "Pb–F": 2.44, "Cs–F": 2.95}, "neighbours": {"Cs": "8 F at 2.95 to 3.58 Å and 1 Ag at 3.53 Å [2 more F at 3.95 Å]", "Ag": "3 F (1 at 2.17 and 2 at 2.26 Å) and 1 Ag at 2.76 Å [AgF₃, with angles of 88 and 134°]", "Pb": "6 F (4 at 2.44 and 2 at 2.45 Å) [PbF₆ octahedron, angles 82 to 98°]", "F1": "1 Ag at 2.17 Å, 1 Pb at 2.45 Å (Ag–F–Pb 175°) and 4 Cs (1 at 3.06, 2 at 3.39 and 1 at 3.58 Å)", "F2": "1 Ag at 2.26 Å, 1 Pb at 2.44 Å (Ag–F–Pb 119°) and 2 Cs at 2.95 and 3.03 Å"}, "lowest_mixture_of_other_formulas": [{"formula": "CsPbF3", "space_group": "Pnma", "share_of_atoms": 0.364, "formation_energy_eV_per_atom": -2.709, "structure_is_by_analogy": true}, {"formula": "Cs2AgF4", "space_group": "Cmce", "share_of_atoms": 0.255, "formation_energy_eV_per_atom": -2.323, "structure_is_from": "the Materials Project"}, {"formula": "Ag2F", "space_group": "P-3m1", "share_of_atoms": 0.218, "formation_energy_eV_per_atom": -0.847, "structure_is_from": "the Materials Project"}, {"formula": "Cs2PbF6", "space_group": "P-3m1", "share_of_atoms": 0.164, "formation_energy_eV_per_atom": -2.656, "structure_is_by_analogy": true}], "energy_above_that_mixture_meV_per_atom": 69}, "notes_on_the_results": {"notes": ["DFT reaches this structure both by itself and after a learned potential has taken the relaxation's first steps. No distortion of lower symmetry was looked for, except any that an order of spins or orbitals brings, so the crystal may be unstable against one.", "Through its 3 F, Ag shares corners with 3 Pb. Through its 6 F, Pb shares corners with 6 Ag. That count leaves out Cs.", "The CsPbF₃ in the mixture lies 12 meV per atom below a measured form, which is in space group Pm-3m (COD 1525673).", "No moments survive from a start with parallel spins.", "The band gap is indirect, from a point near k = (0.11, 0.38, −0.52) to the zone-boundary point k = (0.5, 0.5, 0). The least direct gap lies at the zone-boundary point k = (0.5, 0.5, 0). Here k is in the reciprocal axes of the conventional cell."]}, "run_times": {"relaxation_and_ground_state": ["The learned potential PET-MAD, first guess at the structure, which DFT may not use (11 atoms): 18 s on 4 vCPUs (AMD EPYC).", "r²SCAN single point, 4 runs (11 atoms): from 5 s (3×3×3 k-mesh) to 33 s (180 k-points) on 4 vCPUs (Intel Xeon), summing to 82 s.", "r²SCAN relaxation, 3 runs (11 atoms): from 12 s (3×3×3 k-mesh, 2 steps) to 19 s (3×3×3 k-mesh, 6 steps) on 4 vCPUs (Intel Xeon), summing to 50 s.", "r²SCAN single point with band energies (11 atoms, 48 k-points, bands at 107 k-points): 13 s on 16 vCPUs (Intel Xeon).", "r²SCAN single point with band energies, 2 runs (11 atoms, 48 k-points): 11 s (bands at 15 k-points) and 22 s (bands at 68 k-points) on 4 vCPUs (Intel Xeon).", "r²SCAN+SOC single point with band energies, 2 runs (11 atoms, 3×3×3 k-mesh): 8 s (bands at 9 k-points) and 12 s (with a search for the band edges over many further k-points) on 16 vCPUs.", "Together these used 21 vCPU-minutes."]}}